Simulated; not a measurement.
{"formula": "GeTaF7", "space_group": "P2_1", "property": "Pockels effect", "method": {"name": "r²SCAN perturbation theory for χ⁽²⁾, the Raman tensors and the Born charges, and r²SCAN+rVV10 finite displacements for the vibrations at Γ, in a clamped cell at 0 K and at low optical frequency", "program": "The DFT code, with our own scripts for combining those by Veithen, Gonze and Ghosez's formula", "known_error": "In our tests on ten bulk crystals with gaps over 1.5 eV in r²SCAN, a main entry was typically 16% from the measured one and 0.6 to 1.3 times it, but three or four times off against films of AlN and GaN, and other entries were rougher."}, "notes": ["r is in Voigt's notation, with x along a, y along b and z normal to both. Symmetry gives the entries that aren't listed, and all change sign in the inverted crystal.", "Each largest value is over all polarisations of the light and directions of the field. The field's sense, which isn't given, is the one that makes r positive, and its parts' signs follow that.", "A field E changes the refractive index n by −n³rE/2.", "The electrons' and the ions' parts are given for the six largest entries only.", "The values leave out spin–orbit coupling.", "The remaining notes are on the crystal's structure and ground state.", "The gap of a halide in r²SCAN+rVV10 is typically 25 to 35% too narrow, by our tests."], "caution": "The crystal's structure or ground state is in some doubt; see the notes after the results.", "structure": {"cell": {"a": 4.871, "b": 7.359, "c": 6.556, "beta": 93.13}, "sites": [["Ge", "2a", 0.0981, 0, 0.1735], ["Ta", "2a", 0.4568, 0.4606, 0.2991], ["F", "2a", 0.1553, 0.4478, 0.4634], ["F", "2a", 0.1969, 0.6088, 0.137], ["F", "2a", 0.2188, 0.2554, 0.1529], ["F", "2a", 0.306, 0.7593, 0.6815], ["F", "2a", 0.3282, 0.1691, 0.6996], ["F", "2a", 0.3783, 0.9759, 0.403], ["F", "2a", 0.3959, 0.9479, -0.0052]], "relaxed_in": "r²SCAN+rVV10", "starting_structure": "a guess, made by putting other elements into another crystal's structure, and relaxing or resizing it with learned potentials"}, "values": {"largest_r_pm_per_V": 8.06, "largest_n3r_pm_per_V": 36.0, "largest_n3r_over_the_permittivity_along_the_field_pm_per_V": 2.92, "of_the_largest_r": {"light_polarised": "along b", "field": "along b", "electrons_part_pm_per_V": 1.16, "ions_part_pm_per_V": 6.91, "clamped_permittivity_along_the_field": 12.3, "vibrations_that_give_most": [{"frequency_cm-1": 40, "part_pm_per_V": 1.44, "kinetic_energy": "46% on F and 45% on Ta"}, {"frequency_cm-1": 192, "part_pm_per_V": 1.13, "kinetic_energy": "46% on Ge and 45% on F"}, {"frequency_cm-1": 48, "part_pm_per_V": 0.93, "kinetic_energy": "40% on Ta, 40% on F and 19% on Ge"}]}, "r_pm_per_V": {"r22": 8.06, "r32": -3.86, "r12": -1.94, "r63": -1.24, "r61": -1.23, "r52": -1.0, "r41": 0.45, "r43": -0.14}, "electrons_parts_pm_per_V": {"r22": 1.16, "r32": -0.27, "r12": 0.08, "r63": -0.04, "r61": 0.08, "r52": -0.04}, "ions_parts_pm_per_V": {"r22": 6.91, "r32": -3.6, "r12": -2.01, "r63": -1.2, "r61": -1.31, "r52": -0.96}, "refractive_indices_for_light_polarised": {"along b": 1.646, "at θ = 74° from z and φ = 180° from x": 1.656, "at θ = 16° from z and φ = 0° from x": 1.696}}, "ground_state": {"method": "r²SCAN+rVV10", "program": "dft", "energy_above_hull_meV_per_atom": 0, "magnetic_order": "none"}, "notes_on_the_results": {"notes": ["The electrons' response keeps r²SCAN's own gap, which is about 4.8 eV on its k-mesh, though a mesh can miss the band edges. The cell is clamped, as above its acoustic resonances, so the part that a piezoelectric strain adds is left out.", "The product n³r is largest for about the same light and field as r.", "The ratio of n³r to the clamped permittivity along the field is largest for about the same light and field as r.", "The remaining notes are on the crystal's structure and ground state.", "In a separate calculation of its elastic constants at 0 K, a strain lowered the structure's energy, so it came out mechanically unstable. These values are for it undistorted."]}, "run_times": {"this_property": ["r²SCAN DFPT Raman tensors and χ⁽²⁾ with their ground state (18 atoms, 36 k-points, further k-points of its own for the field's response): 47 s on 16 vCPUs (AMD EPYC).", "r²SCAN+rVV10 finite-difference Γ-point phonons with their ground state (18 atoms, 45 k-points): 3.1 min on 16 vCPUs (AMD EPYC).", "r²SCAN DFPT permittivity and Born charges with their ground state (18 atoms, 45 k-points, further k-points of its own for the field's response): 13 s on 16 vCPUs (AMD EPYC).", "Together these used 66 vCPU-minutes."]}}